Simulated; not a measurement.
{"subject": "Segregation of O as an interstitial, at charge 0, to the Σ3 (111)[1-10] symmetric tilt boundary of Si (diamond)", "series": ["Guests as interstitials at the Σ3 (111)[1-10] symmetric tilt boundary of Si (diamond), in which the guest or its charge changes", "O as an interstitial, at charge 0, at the grain boundaries of Si (diamond), in which the boundary changes"], "method": "Plane-wave PAW r²SCAN, at a cutoff of 540 eV, with no spin–orbit coupling, zero-point energy or entropy. The periodic cell has 180 sites and one guest for every 1.16 nm² of the boundary, 11.5 Å from its images. Its size is fixed, and its second boundary is 15.7 Å away. The learned potential PET-MAD proposed forms at the boundary from 48 starts. r²SCAN relaxed 4 of those forms, mostly the likeliest to be lowest, and then 9 distortions of its lowest. The perfect crystal, in a cell of 216 sites, was searched likewise. Throughout, the perfect crystal included, the guest is an added atom. It may prefer another sort of site, which isn't compared here. A guest beside a vacancy wasn't tried, and a large one may lie lower there. Relaxations ran to 0.015 eV/Å, looser than the program's default, on 4 k-points with a Gaussian smearing of 0.01 eV. Each energy is a single point, with a search for lower electronic states, extrapolated to no smearing. The other cells' meshes are about as dense. The other methods are such single points on r²SCAN's lowest structures, scaled to their own volume of Si: HSE06 (510 eV, lengths × 0.999), DD-PBE0 (510 eV, lengths × 1.0024) and PBEsol (510 eV, lengths × 0.9978). DD-PBE0 is the dielectric-dependent hybrid, with 8.5% of exact exchange, from r²SCAN's ε∞ of the crystal. The hybrids' search is the program's lighter one, without its test of stability. Levels are one-electron energies, averaged over the k-points and counted from the perfect crystal's valence edge in the same method. Up to four near the gap are listed, if they lie in it or have a fifth of their weight near the guest. Neighbours are an element's atoms up to 1.25 times as far as its nearest. A segregation energy is a form's energy less that of the guest's lowest form in the perfect crystal, so a negative one means that the boundary binds it. Whether the guest would dissolve or precipitate isn't tested.", "known_errors": "In our tests on 11 cases in semiconductors, twice the area moved the lowest segregation energy by 0.02 eV on average (5% of the mean size, and at most 0.15 eV). Harder searches on other potentials found a form over 0.05 eV lower, in the bulk or at the boundary, in none of 20 random cases.", "lab_check": "Too few measurements could be compared to pass or fail our segregation energies in semiconductors. The mean error of r²SCAN was 0.62 eV for 3 enthalpies in polycrystalline Si (52% of their size, with all of ours too weakly bound). The median of three of our higher-energy boundaries stood for a polycrystal.", "clean_boundary": {"method": "r²SCAN", "crystal": "diamond", "sigma": 3, "disorientation_deg": 60.0, "energy_J_m2": 0.018, "excess_volume_A": 0.02, "roomiest_hole_radius_A": 2.52, "roomiest_hole_radius_in_the_bulk_A": 2.36, "repeat_in_coincidence_cells": 1, "found_by": "A search of 1,403 trials on interatomic potentials, ranked by the learned PET-MAD, varied the grains' slide, the boundary's number of atoms and its repeat, at the crystal's composition. r²SCAN relaxed the lowest candidates, and this is the lowest of those that ended soundly, or the simplest that ties with it."}, "gap_of_the_perfect_crystal_eV": {"r²SCAN": 0.77, "HSE06": 1.14, "DD-PBE0": 0.99, "PBEsol": 0.47}, "in_the_perfect_crystal": [{"form": "interstitial", "r²SCAN": {"nearest_site_of_the_clean_cell_A": 1.19, "guest_to_neighbours_A": {"Si": [1.61, 1.61]}, "guest_Voronoi_volume_A3": 18.9, "largest_move_of_the_host_A": 0.42, "guest_Bader_charge_e": -1.73, "levels": []}, "HSE06": {"levels": []}}], "at_the_boundary": [{"form": "interstitial, on the plane", "such_places_per_nm2": 7.79, "r²SCAN": {"nearest_site_of_the_clean_cell_A": 1.19, "guest_to_neighbours_A": {"Si": [1.61, 1.61]}, "guest_Voronoi_volume_A3": 19.3, "largest_move_of_the_host_A": 0.42, "guest_Bader_charge_e": -1.73, "levels": [], "segregation_energy_eV": -0.03}, "HSE06": {"levels": []}}, {"form": "interstitial, 3.2 Å from the plane", "such_places_per_nm2": 15.58, "r²SCAN": {"nearest_site_of_the_clean_cell_A": 1.18, "guest_to_neighbours_A": {"Si": [1.61, 1.61]}, "guest_Voronoi_volume_A3": 19.0, "largest_move_of_the_host_A": 0.43, "guest_Bader_charge_e": -1.73, "levels": [], "segregation_energy_eV": 0.05}}, {"form": "interstitial, 1.4 Å from the plane", "such_places_per_nm2": 93.5, "r²SCAN": {"nearest_site_of_the_clean_cell_A": 1.27, "guest_to_neighbours_A": {"Si": [1.62, 1.62]}, "guest_Voronoi_volume_A3": 17.8, "largest_move_of_the_host_A": 0.4, "guest_Bader_charge_e": -1.72, "levels": [], "segregation_energy_eV": 0.09}}], "lowest_form": {"segregation_energy_eV": {"r²SCAN": -0.03, "HSE06": -0.03, "DD-PBE0": -0.03, "PBEsol": 0.0}, "agreement": "In r²SCAN, HSE06, DD-PBE0 and PBEsol the value is within 0.05 eV of zero."}, "structure": {"about": "The lowest form at the boundary, relaxed in r²SCAN, in Å, from the guest outwards. The boundary is normal to z.", "cell": [[11.549, 0.0, 0.0], [5.774, 10.002, 0.0], [0.0, 0.0, 31.471]], "atoms": "O 0.00 0.00 0.00; Si -0.02 -0.01 1.61; Si -0.02 -0.01 -1.61; Si 1.95 1.13 -2.12; Si 1.95 1.13 2.12; Si -0.03 -2.29 2.12; Si -0.03 -2.29 -2.12; Si -2.00 1.13 -2.11; Si -2.00 1.13 2.11; Si 3.81 0.00 -1.20; Si 3.81 0.00 1.20; Si 1.90 3.30 -1.20; Si 1.90 3.30 1.20; Si 1.89 -3.34 -1.20; Si 1.89 -3.34 1.20; Si -1.95 3.31 -1.20; Si -1.95 3.31 1.20; Si -1.94 -3.34 1.20; Si -1.94 -3.34 -1.20; Si -3.86 -0.01 1.20; Si -3.86 -0.01 -1.20; Si 3.82 -2.23 -1.98; Si 3.82 -2.23 1.98; Si -0.02 4.43 -1.98; Si -0.02 4.43 1.98; Si -3.87 -2.23 1.98; Si -3.87 -2.23 -1.98; Si 1.93 1.12 -4.45; Si 1.93 1.12 4.45; Si -0.02 -2.27 -4.44; Si -0.02 -2.27 4.44; Si -1.98 1.12 4.44; Si -1.98 1.12 -4.44; Si 1.91 -1.13 -5.16; Si 1.91 -1.13 5.16; Si -0.02 2.22 -5.16; Si -0.02 2.22 5.16; Si -1.96 -1.13 -5.16; Si -1.96 -1.13 5.16; Si 5.75 1.10 -1.98; Si 5.75 1.10 1.98; Si 3.82 4.43 -1.98; Si 3.82 4.43 1.98; Si 3.82 -2.23 -4.34; Si 3.82 -2.23 4.34; Si -0.02 4.43 4.34; Si -0.02 4.43 -4.34; Si -3.87 -2.23 4.34; Si -3.87 -2.23 -4.34; Si 5.75 3.32 -1.19; Si 5.75 3.32 1.19; Si -5.80 -3.35 1.19; Si -5.80 -3.35 -1.19; Si 3.86 2.23 -5.18; Si 3.86 2.23 5.18; Si -0.02 -4.49 5.18; Si -0.02 -4.49 -5.18; Si -3.90 2.23 5.18; Si -3.90 2.23 -5.18; Si 5.75 1.10 -4.34; Si 5.75 1.10 4.34; Si 3.83 4.43 -4.34; Si 3.83 4.43 4.34; Si -3.87 -4.46 5.13; Si -3.87 -4.46 -5.13; Si -5.80 -1.12 5.13; Si -5.80 -1.12 -5.13; Si 1.91 -1.13 -7.51; Si 1.91 -1.13 7.51; Si -0.03 2.22 -7.51; Si -0.02 2.22 7.51; Si -1.96 -1.13 -7.51; Si -1.96 -1.13 7.51; Si -0.02 -0.01 -8.28; Si -0.02 -0.01 8.28; Si 3.84 2.22 -7.53; Si 3.84 2.22 7.53; Si -0.02 -4.47 7.53; Si -0.02 -4.47 -7.53; Si -3.89 2.22 7.53; Si -3.89 2.22 -7.52; Si 7.68 4.43 -1.98; Si 7.68 4.43 1.98; Si 3.83 -0.01 -8.28; Si 3.83 -0.01 8.28; Si 1.90 3.33 -8.28; Si 1.90 3.33 8.28; Si 1.90 -3.35 -8.28; Si 1.90 -3.35 8.28; Si -1.95 3.33 -8.28; Si -1.95 3.33 8.28; Si -1.95 -3.35 8.28; Si -1.95 -3.35 -8.28; Si -3.88 -0.01 -8.28; Si -3.88 -0.01 8.28; Si -3.87 -4.46 7.49; Si -3.87 -4.46 -7.49; Si -5.80 -1.12 7.49; Si -5.80 -1.12 -7.49; Si 7.67 4.43 -4.34; Si 7.67 4.43 4.34; Si -7.72 -4.46 5.13; Si -7.72 -4.46 -5.13; Si -0.03 -0.01 -10.63; Si -0.02 -0.01 10.63; Si -5.80 -3.35 8.27; Si -5.80 -3.35 -8.27; Si 5.75 3.32 -8.33; Si 5.75 3.32 8.33; Si 3.83 -0.01 -10.64; Si 3.83 -0.01 10.64; Si 1.90 3.32 -10.64; Si 1.90 3.33 10.64; Si 1.90 -3.35 -10.64; Si 1.90 -3.35 10.64; Si -1.95 3.33 -10.64; Si -1.95 3.33 10.64; Si -1.95 -3.35 -10.64; Si -1.95 -3.35 10.64; Si -3.88 -0.01 -10.64; Si -3.88 -0.01 10.64; Si 1.90 1.10 -11.41; Si 1.90 1.10 11.41; Si -0.03 -2.23 -11.41; Si -0.02 -2.23 11.41; Si -1.95 1.10 -11.41; Si -1.95 1.10 11.41; Si -7.72 -4.46 7.49; Si -7.72 -4.46 -7.49; Si 3.83 -2.23 -11.41; Si 3.83 -2.23 11.41; Si -0.03 4.44 -11.41; Si -0.02 4.44 11.41; Si -3.88 -2.23 -11.41; Si -3.88 -2.23 11.41; Si -5.80 -3.35 10.63; Si -5.80 -3.35 -10.63; Si 5.75 3.32 -10.67; Si 5.75 3.32 10.67; Si 5.75 1.10 -11.43; Si 5.75 1.10 11.43; Si 3.82 4.44 -11.43; Si 3.82 4.44 11.43; Si 1.90 1.10 -13.76; Si 1.90 1.10 13.76; Si -0.02 -2.23 -13.76; Si -0.02 -2.23 13.76; Si -1.95 1.10 -13.76; Si -1.95 1.10 13.76; Si 3.83 -2.23 -13.76; Si 3.83 -2.23 13.76; Si -0.02 4.43 -13.76; Si -0.02 4.43 13.76; Si 7.68 4.44 -11.43; Si 7.68 4.44 11.43; Si -3.87 -2.23 -13.76; Si -3.87 -2.23 13.76; Si 1.90 -1.12 -14.55; Si 1.90 -1.12 14.55; Si -0.02 2.21 -14.55; Si -0.02 2.21 14.55; Si -1.95 -1.12 -14.55; Si -1.95 -1.12 14.55; Si 5.75 1.10 -13.77; Si 5.75 1.10 13.77; Si 3.82 4.44 -13.77; Si 3.82 4.44 13.77; Si 3.82 2.21 -14.55; Si 3.82 2.21 14.55; Si -0.02 -4.45 -14.55; Si -0.02 -4.45 14.55; Si -3.87 2.21 14.55; Si -3.87 2.21 -14.55; Si -3.88 -4.45 -14.55; Si -3.88 -4.46 14.55; Si -5.80 -1.13 -14.55; Si -5.80 -1.13 14.55; Si 7.68 4.44 -13.77; Si 7.68 4.44 13.77; Si -7.72 -4.45 -14.55; Si -7.72 -4.45 14.55"}, "run_times": ["relaxations with the learned potential PET-MAD, which propose the guest's sites, 2 runs (180 to 216 atoms): 198 to 289 s each on 16 vCPUs (AMD EPYC).", "r²SCAN relaxation, 20 runs (180 to 217 atoms): 128 to 987 s each on 8 vCPUs (AMD EPYC, Intel Xeon, Intel Xeon 6975P-C).", "r²SCAN single point, with a search for lower electronic states, in the DFT code, 2 runs (216 to 217 atoms): 23 to 24 s each on one H200.", "r²SCAN band edges of the perfect crystal (2 atoms): 3 s on 16 vCPUs (AMD EPYC).", "HSE06 stresses of the perfect crystal, for its lattice, in the DFT code (2 atoms): 7 s on 16 vCPUs (AMD EPYC).", "HSE06 single point, with a search for lower electronic states, in the DFT code, 2 runs (216 to 217 atoms): 44 to 52 s each on one H200.", "HSE06 band edges of the perfect crystal (2 atoms): 4 s on 16 vCPUs (AMD EPYC).", "r²SCAN electronic permittivity of the perfect crystal (2 atoms): 3 s on 16 vCPUs (AMD EPYC).", "DD-PBE0 stresses of the perfect crystal, for its lattice, in the DFT code (2 atoms): 12 s on 16 vCPUs (AMD EPYC).", "DD-PBE0 single point, with a search for lower electronic states, in the DFT code, 2 runs (216 to 217 atoms): 52 s each on one H200.", "DD-PBE0 band edges of the perfect crystal (2 atoms): 6 s on 16 vCPUs (AMD EPYC).", "PBEsol stresses of the perfect crystal, for its lattice, in the DFT code (2 atoms): 3 s on 16 vCPUs (AMD EPYC).", "PBEsol single point, with a search for lower electronic states, in the DFT code (217 atoms): 14 s on one H200.", "PBEsol single point, with a search for lower electronic states, in the DFT code, 3 runs (180 to 216 atoms): 13 to 16 s each on one H100.", "PBEsol band edges of the perfect crystal (2 atoms): 3 s on 16 vCPUs (AMD EPYC).", "r²SCAN single point, with a search for lower electronic states, in the DFT code (180 atoms): 480 s on 16 vCPUs (AMD EPYC 9755).", "r²SCAN single point, with a search for lower electronic states, in the DFT code, 3 runs (181 atoms): 19 to 22 s each on one H100.", "HSE06 single point, with a search for lower electronic states, in the DFT code, 2 runs (180 to 181 atoms): 37 to 42 s each on one H100.", "DD-PBE0 single point, with a search for lower electronic states, in the DFT code, 2 runs (180 to 181 atoms): 42 to 45 s each on one H100."]}